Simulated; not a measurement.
{"formula": "CrNbO4", "space_group": "I4_1md", "property": "band gap and magnetic moments under pressure", "method": {"name": "r²SCAN+U (U = 1 eV on Cr), from cells of slightly less and more volume with the shape and atoms relaxed, at 0 K", "program": "dft", "known_error": "In our tests of r²SCAN on nine mostly stiff crystals without moments, the gap's dE/d ln V was on average 1.0 eV from the measured one and its dE/dP 7 meV per GPa, though a soft crystal's error per GPa can be many times that, and those tests say nothing of a magnet's slopes."}, "notes": ["The remaining notes are on the crystal's structure and ground state.", "In our tests on oxides, the gap in r²SCAN with a U missed measured ones by 0.5 eV on average, and was about as often too wide as too narrow.", "r²SCAN+U can choose the wrong magnetic order, or give one to a crystal that really has none."], "caution": "The crystal's structure or ground state is in some doubt; see the notes after the results.", "values": {"gap_slope_with_pressure_meV_per_GPa": -9.8, "gap_slope_with_log_volume_eV": 2.19, "least_direct_gap_slope_with_log_volume_eV": 1.93, "log_moment_slope_with_log_volume": 0.24, "hydrostatic_bulk_modulus_GPa": 222}, "measured": ["Measured on CrNbO4 (alloy, P42/mnm): bulk modulus 180 GPa."], "structure": {"cell": {"a": 6.589, "c": 6.025}, "sites": [["Cr", "4a", 0, 0, 0], ["Nb", "4a", 0, 0, 0.4891], ["O", "8b", 0, 0.1953, 0.753], ["O", "8b", 0, 0.1987, 0.2573]], "relaxed_in": "r²SCAN+U (U = 1 eV on Cr)", "starting_structure": "a calculated one from the Materials Project"}, "ground_state": {"method": "r²SCAN+U", "program": "dft", "energy_above_hull_meV_per_atom": 8, "band_gap_eV": 2.27, "magnetic_order": "antiferromagnetic"}, "notes_on_the_results": {"notes": ["With 2% less and more volume (steps of 0.02 in ln V), and the shape and atoms relaxed, in the same magnetic order, the pressure changes by +4.66 and −4.24 GPa, which is a bulk modulus of 222 GPa. Each 1% of volume changes a by 0.38% and c by 0.25%.", "The r²SCAN+U gap changes by −46 meV when squeezed and by +41 meV when stretched, so dE/d ln V is 2.19 eV and dE/dP is −9.8 meV per GPa.", "The least direct gap changes by −41 meV when squeezed and by +36 meV when stretched, so its dE/d ln V is 1.93 eV and its dE/dP is −8.7 meV per GPa.", "The integral of the spin density's size, which is 0.52 μB per atom, changes by −0.48% when squeezed and by +0.49% when stretched, so d ln m/d ln V is 0.24.", "The remaining notes are on the crystal's structure and ground state.", "The crystal lies 8 meV per atom above another structure of this formula, one from Alexandria in space group C2/m."]}, "run_times": {"this_property": ["r²SCAN+U relaxation in a fixed cell, 7 runs (24 atoms, 144 k-points, spin-polarised): from 34 s (3 steps) to 64 s (6 steps) on 16 vCPUs (AMD EPYC), summing to 6.4 min.", "r²SCAN+U single point with band energies, 3 runs (24 atoms, 144 k-points, bands at 55 k-points, spin-polarised): 24 to 54 s each on 16 vCPUs (AMD EPYC), summing to 1.9 min.", "Together these used 2.2 vCPU-hours."]}}